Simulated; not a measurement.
{"material": "amorphous La₀.₉Hf₀.₁O₁.₅₅ on Si", "family": "amorphous insulators on silicon, germanium and other cubic channels", "design": {"channel": "Si", "host": "La", "guest": "Hf", "share": 0.1, "nitrogen": 0}, "what": "one cell of amorphous La₀.₉Hf₀.₁O₁.₅₅", "formula": "Hf4La32O56", "method": "Quenched from the melt with the learned potential PET-MAD, which also gave the vibrations, and relaxed with its cell in r²SCAN (our DFT code). The gap with vibrations is from one snapshot, so its difference from the gap at rest is noisy. A gap is at Γ. It passes over one filled level for every 20 anions, and up to as many empty ones that are spread over fewer than ten atoms. The optical permittivity is from r²SCAN in VASP.", "check_against_measurements": {"summary": "This method failed its check, against internal photoemission from one group on 12 channels and photoemission from seven groups on silicon. Between channels, a change in the insulator's conduction edge over the channel's valence edge was 0.68 eV off (root mean square), where 0.5 was allowed and predicting no change gives 0.70. A change of insulator was 0.69 eV off for electrons, against 0.64, and 0.87 for holes, against 0.92. Without silica, both were about twice as far off as predicting no change. Against internal photoemission, the conduction edges of insulators other than silica lay 0.5 eV too low on silicon, on average, and 0.5 eV too high on germanium. Barriers for holes were 0.7 eV too high on average, and Al₂O₃'s and HfO₂'s on silicon 0.9 to 2.3 eV too high. Nine of the alloy channels weren't compared, SiGe among them. The channel's gap, which the barrier for electrons subtracts, is unchecked, as are the density, the permittivity and the bonds.", "properties": {}}, "caveats": ["By our own rule, a cell is partly crystallised if its cations' strongest Bragg peak is over half a perfect crystal's. Glassy ones have 0.15 to 0.4 of it, and some lie between.", "The hybrid's gaps of these glasses can miss those of real films by about 2 eV either way. Silica's is 9.9 eV against a measured 8.9 (Afanas'ev and Stesmans, 2000)."], "quench_ps": 13.8, "partly_crystallised": false, "density_g_cm3": 6.348, "optical_permittivity_zz": 4.192, "gap_ev": {"r2scan": 3.709, "hse06": 4.703, "dielectric_dependent_pbe0": 5.344, "dielectric_dependent_pbe0_with_vibrations": 5.083}, "cations": {"Hf": {"anions_around": 5.5, "median_bond_angstrom": 2.079}, "La": {"anions_around": 6.344, "median_bond_angstrom": 2.469}}, "largest_force_left_ev_angstrom": 0.038, "structure_from_learned_potential": {"lattice_angstrom": [[11.684, 0.0, 0.0], [0.0, 11.684, 0.0], [0.0, 0.0, 11.684]], "sites_fractional": [["La", 0.3075, 0.6146, 0.9658], ["O", 0.9973, 0.1217, 0.5458], ["O", 0.3454, 0.7243, 0.757], ["Hf", 0.8746, 0.9739, 0.9363], ["La", 0.5266, 0.0256, 0.4186], ["O", 0.1528, 0.2395, 0.2253], ["La", 0.6194, 0.7467, 0.8937], ["O", 0.6423, 0.2844, 0.0109], ["O", 0.9575, 0.1267, 0.9489], ["O", 0.9494, 0.8765, 0.0647], ["O", 0.6741, 0.17, 0.3836], ["La", 0.6728, 0.1671, 0.6997], ["O", 0.9235, 0.5306, 0.48], ["O", 0.4723, 0.8995, 0.9299], ["La", 0.0482, 0.1324, 0.7501], ["La", 0.1225, 0.7494, 0.7069], ["O", 0.6159, 0.8834, 0.3186], ["La", 0.6142, 0.2341, 0.2026], ["Hf", 0.8389, 0.1556, 0.455], ["O", 0.4612, 0.2904, 0.3144], ["O", 0.502, 0.6567, 0.2448], ["La", 0.1286, 0.5888, 0.4316], ["O", 0.4925, 0.0699, 0.1573], ["O", 0.1973, 0.017, 0.0839], ["O", 0.5144, 0.0799, 0.6072], ["O", 0.1379, 0.7623, 0.9028], ["O", 0.5059, 0.1816, 0.8285], ["Hf", 0.3089, 0.8162, 0.439], ["La", 0.8026, 0.8699, 0.6758], ["La", 0.0399, 0.9408, 0.4537], ["La", 0.1214, 0.8421, 0.1787], ["La", 0.3976, 0.4889, 0.3], ["O", 0.762, 0.6501, 0.3081], ["O", 0.9708, 0.9511, 0.7814], ["La", 0.3841, 0.5561, 0.6411], ["O", 0.879, 0.0459, 0.3272], ["O", 0.2976, 0.148, 0.4599], ["La", 0.1354, 0.2578, 0.4516], ["La", 0.9934, 0.1342, 0.1744], ["La", 0.8462, 0.4552, 0.6671], ["O", 0.2151, 0.4324, 0.3657], ["O", 0.9531, 0.3301, 0.7799], ["O", 0.7646, 0.0326, 0.0691], ["La", 0.299, 0.11, 0.2436], ["O", 0.4672, 0.8495, 0.5126], ["O", 0.1146, 0.519, 0.9704], ["O", 0.3635, 0.9229, 0.3144], ["O", 0.7706, 0.2959, 0.556], ["O", 0.4779, 0.3545, 0.6488], ["La", 0.4741, 0.8433, 0.1595], ["La", 0.6549, 0.5765, 0.1323], ["La", 0.8374, 0.3304, 0.9561], ["O", 0.8134, 0.8015, 0.8748], ["O", 0.8138, 0.529, 0.0124], ["O", 0.9421, 0.2718, 0.3699], ["O", 0.7511, 0.7218, 0.5399], ["O", 0.6087, 0.8214, 0.7163], ["La", 0.5249, 0.3826, 0.8669], ["La", 0.9537, 0.664, 0.952], ["La", 0.8674, 0.4375, 0.294], ["La", 0.7875, 0.8866, 0.2144], ["O", 0.6566, 0.7788, 0.0878], ["O", 0.3159, 0.4906, 0.1237], ["O", 0.5298, 0.5752, 0.9592], ["O", 0.5275, 0.5249, 0.4835], ["O", 0.1713, 0.2815, 0.6547], ["O", 0.3315, 0.4646, 0.8197], ["O", 0.9782, 0.7747, 0.5595], ["O", 0.9372, 0.8146, 0.3286], ["O", 0.9741, 0.5892, 0.7686], ["O", 0.7368, 0.0322, 0.8321], ["La", 0.2575, 0.9275, 0.9323], ["La", 0.5887, 0.7052, 0.425], ["Hf", 0.8762, 0.6918, 0.4344], ["La", 0.1289, 0.4252, 0.1507], ["O", 0.9335, 0.3256, 0.1308], ["O", 0.7078, 0.3737, 0.7857], ["O", 0.2967, 0.7812, 0.0877], ["O", 0.2251, 0.8738, 0.5732], ["O", 0.1627, 0.774, 0.359], ["O", 0.335, 0.6473, 0.4515], ["La", 0.4318, 0.8967, 0.7007], ["La", 0.5846, 0.0671, 0.9703], ["O", 0.2444, 0.053, 0.7742], ["La", 0.128, 0.4411, 0.7821], ["O", 0.1186, 0.0103, 0.2937], ["La", 0.5827, 0.3431, 0.4776], ["La", 0.3527, 0.192, 0.6663], ["O", 0.6651, 0.4182, 0.2662], ["O", 0.1843, 0.5659, 0.6318], ["O", 0.023, 0.5574, 0.2561], ["O", 0.7711, 0.0413, 0.5727]]}, "structure_after_r2scan": {"lattice_angstrom": [[11.88, 0.011, -0.047], [0.011, 11.346, -0.186], [-0.047, -0.186, 11.755]], "sites_fractional": [["La", 0.3194, 0.6321, 0.9549], ["O", 0.9715, 0.1116, 0.5572], ["O", 0.4725, 0.6708, 0.7285], ["Hf", 0.885, 0.9829, 0.9448], ["La", 0.5538, 0.0039, 0.4366], ["O", 0.1648, 0.27, 0.2283], ["La", 0.6179, 0.7183, 0.8792], ["O", 0.6361, 0.3286, 0.0268], ["O", 0.9715, 0.134, 0.9634], ["O", 0.9568, 0.8726, 0.065], ["O", 0.6747, 0.1536, 0.3634], ["La", 0.6522, 0.1686, 0.6964], ["O", 0.9279, 0.5318, 0.4871], ["O", 0.4782, 0.8509, 0.9424], ["La", 0.0409, 0.1433, 0.756], ["La", 0.109, 0.7876, 0.7165], ["O", 0.6239, 0.8619, 0.3133], ["La", 0.6131, 0.2092, 0.1798], ["Hf", 0.8308, 0.1484, 0.452], ["O", 0.4557, 0.2768, 0.2867], ["O", 0.5001, 0.6329, 0.2392], ["La", 0.1263, 0.6013, 0.4353], ["O", 0.4748, 0.0522, 0.112], ["O", 0.1864, 0.0314, 0.095], ["O", 0.4944, 0.0721, 0.6107], ["O", 0.2593, 0.808, 0.8368], ["O", 0.5037, 0.1628, 0.8463], ["Hf", 0.3123, 0.8272, 0.4389], ["La", 0.7986, 0.8858, 0.6851], ["La", 0.0328, 0.94, 0.4457], ["La", 0.1327, 0.8534, 0.1749], ["La", 0.3715, 0.4788, 0.2913], ["O", 0.7587, 0.6298, 0.3273], ["O", 0.9785, 0.9416, 0.7949], ["La", 0.374, 0.5287, 0.6203], ["O", 0.883, 0.0308, 0.327], ["O", 0.2959, 0.1651, 0.4644], ["La", 0.1297, 0.2637, 0.4525], ["La", 0.0048, 0.1435, 0.1834], ["La", 0.8325, 0.4522, 0.6729], ["O", 0.2352, 0.438, 0.437], ["O", 0.9486, 0.3396, 0.789], ["O", 0.7644, 0.0336, 0.0705], ["La", 0.3087, 0.1228, 0.2552], ["O", 0.4702, 0.8349, 0.5176], ["O", 0.1128, 0.5749, 0.9532], ["O", 0.3791, 0.9298, 0.3198], ["O", 0.7578, 0.2923, 0.5492], ["O", 0.4837, 0.338, 0.6491], ["La", 0.4825, 0.8285, 0.1577], ["La", 0.6464, 0.5428, 0.1269], ["La", 0.8261, 0.3115, 0.952], ["O", 0.8014, 0.8226, 0.8819], ["O", 0.8113, 0.5271, 0.0039], ["O", 0.9363, 0.262, 0.369], ["O", 0.7347, 0.7157, 0.5625], ["O", 0.6131, 0.8995, 0.7625], ["La", 0.5118, 0.3774, 0.8668], ["La", 0.9268, 0.6679, 0.9503], ["La", 0.8682, 0.4347, 0.2971], ["La", 0.7928, 0.8668, 0.2127], ["O", 0.6634, 0.7539, 0.0823], ["O", 0.2952, 0.5026, 0.114], ["O", 0.5192, 0.5636, 0.9669], ["O", 0.5053, 0.5015, 0.4624], ["O", 0.1559, 0.2876, 0.655], ["O", 0.3192, 0.4611, 0.8135], ["O", 0.9613, 0.7924, 0.5696], ["O", 0.9305, 0.7922, 0.3383], ["O", 0.9497, 0.6033, 0.7659], ["O", 0.7732, 0.0812, 0.8339], ["La", 0.2978, 0.9806, 0.9516], ["La", 0.5807, 0.682, 0.4225], ["Hf", 0.8619, 0.6894, 0.4572], ["La", 0.1157, 0.433, 0.1125], ["O", 0.9297, 0.3295, 0.1275], ["O", 0.6995, 0.3705, 0.7888], ["O", 0.2908, 0.7967, 0.0872], ["O", 0.2297, 0.8775, 0.5792], ["O", 0.1643, 0.7913, 0.358], ["O", 0.3331, 0.6554, 0.4342], ["La", 0.4273, 0.8672, 0.7088], ["La", 0.6015, 0.0198, 0.9421], ["O", 0.2285, 0.0808, 0.7936], ["La", 0.1187, 0.4655, 0.7713], ["O", 0.126, 0.0402, 0.3119], ["La", 0.5752, 0.3232, 0.4551], ["La", 0.3395, 0.1882, 0.6623], ["O", 0.6742, 0.39, 0.2722], ["O", 0.1785, 0.6016, 0.6412], ["O", 0.045, 0.5359, 0.2591], ["O", 0.7375, 0.0337, 0.5562]]}, "run_times": ["r²SCAN and HSE06 on the channel's crystal in our DFT code (8 atoms): 26 s on 16 vCPUs (Intel Xeon).", "melt, quench and vibrations of the glass with PET-MAD, 6 runs (92 atoms): 702 to 2,034 s each on 4 vCPUs (AMD EPYC, Intel Xeon).", "r²SCAN relaxation of the glass in our DFT code, 6 runs (92 atoms): 170 to 773 s each on 16 vCPUs (AMD EPYC, Intel Xeon).", "levels of the glass in our DFT code, once with HSE06 and twice with dielectric-dependent PBE0, 6 runs (92 atoms): 469 to 843 s each on 16 vCPUs (AMD EPYC, Intel Xeon).", "melt and quench of the insulator on the channel with PET-MAD, 10 runs (206 atoms): 466 to 1,811 s each on 16 vCPUs (AMD EPYC, Intel Xeon).", "r²SCAN relaxation of the stack in our DFT code, 10 runs (206 atoms): 131 to 297 s each on 16 vCPUs (AMD EPYC, Intel Xeon)."]}